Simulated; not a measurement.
{"formula": "La2MgRh5B2", "space_group": "P4/mbm", "property": "orbital make-up of the electronic states", "method": {"name": "r²SCAN, with Löwdin's projections of the states", "program": "our DFT code", "known_error": "In our tests on 61 crystals, our DFT code and VASP agreed within 0.05 eV on a centre and 1 point on a share nine times in ten, but another choice of orbitals often changes a share by 10 to 60% of itself, and typically moves a centre by 0.1 eV, or by 0.3 for an early metal's d and 0.7 for a metal's p."}, "notes": ["Our DFT code projects the states on free atoms' orbitals, made orthogonal by Löwdin's method, and our own script averages over energy, so counts and shares are approximate.", "A shell's centre is the mean energy of the middle 80% of its filled states, over all its element's atoms, and its marks are the means around their 10% and 90% points. Its count includes its share of the bonds, so a formally empty shell has one too.", "Energies are from the Fermi level, and states are counted down to −12 eV, or −17 for La 5d and B 2p. A shell may have gaps between its marks, so its centre is a mean and needn't be a level. Weight in a distant band can pull a mark far out, and the centre too.", "Densities of states are of both spins, and are converged to about 5%, except beside narrow peaks and in dips. Those at the Fermi level are averaged over about 0.1 eV, so beside a steep edge they take in its tail.", "The rest of the states lies in shells that aren't named, such as most elements' outer s, or in no orbital, as between the atoms. Most metals' empty p shells aren't projected on, so their neighbours' counts and shares take in part of that weight.", "The d shell of La is wide enough to take in part of the neighbours' states, so its weight in the filled states and at the Fermi level can be too high.", "The f shell of La is empty in the free atom, so its count is mixed in from other states, and its weight in the filled states and at the Fermi level depends much on the projection."], "values": {"filled_shells": {"La 5d": {"electrons_per_atom": 2.3, "centre_eV": -3.17, "lower_mark_eV": -6.5, "upper_mark_eV": -0.9}, "La 4f": {"electrons_per_atom": 0.3, "centre_eV": -2.3, "lower_mark_eV": -4.2, "upper_mark_eV": -0.8}, "Rh 4d": {"electrons_per_atom": 8.3, "centre_eV": -2.7, "lower_mark_eV": -4.8, "upper_mark_eV": -1.3}, "B 2p": {"electrons_per_atom": 2.3, "centre_eV": -3.97, "lower_mark_eV": -6.2, "upper_mark_eV": -1.0}}, "states_at_the_fermi_level_per_eV_per_atom": 0.34, "mean_states_per_eV_per_atom_in_ranges_from_the_fermi_level": {"−1.5 to 0 eV": 0.56, "−0.3 to 0 eV": 0.38, "0 to 0.3 eV": 0.36, "0 to 1.5 eV": 0.42}, "shares_at_the_fermi_level_percent": {"Rh 4d": 48, "La 5d": 14, "B 2p": 14, "La 4f": 2, "the rest": 22}, "states_at_the_fermi_level_per_eV_per_atom_of_its_element": {"La 5d": 0.24, "La 4f": 0.035, "Rh 4d": 0.33, "B 2p": 0.23}}, "structure": {"cell": {"a": 9.882, "c": 3.215}, "sites": [["La", "4g", 0.1775, 0.6775, 0], ["Mg", "2a", 0, 0, 0], ["Rh", "2c", 0, 0.5, 0.5], ["Rh", "8j", 0.0699, 0.2314, 0.5], ["B", "4g", 0.3798, 0.8798, 0]], "relaxed_in": "r²SCAN", "starting_structure": "a calculated one from the Alexandria database"}, "ground_state": {"method": "r²SCAN", "program": "our DFT code", "energy_above_hull_meV_per_atom": 55, "magnetic_order": "none"}, "notes_on_the_results": {"notes": ["Within 1.5 eV of the Fermi level the density of states, per eV and atom and averaged over about 0.1 eV, is highest (1.61) at the lower end of that range. Within 1.5 eV of the Fermi level it is lowest (0.32) at +0.55 eV."]}, "run_times": {"this_property": ["Our DFT code, r²SCAN single point with density of states (20 atoms, 176 k-points, 980-point k-mesh for the density of states): 89 s on 16 vCPUs (Intel Xeon)."]}}